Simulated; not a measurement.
{"film": "Rh", "face": "Rh(111)", "precursor": "RhCp(CO)2", "co_reactants": ["N2H4"], "abbreviations": {"CpH": "cyclopentadiene, C5H6", "Cp": "cyclopentadienyl, C5H5"}, "about": "A calculated cycle of thermal atomic layer deposition (ALD), in growth on one face of the film itself, so it says nothing of nucleation on another material. Its values are calculated, and use a measurement only where they say so. The precursor and the process may never have been tried, and volatility wasn't calculated. * marks an adsorbed species, (g) a gas and (s) a solid. Formulas show which atoms are joined, and no multiple bonds.", "caveat": "In rev-vdW-DF2's tests of this slab with Cl, CO and an adatom, a finer k-mesh than the energies' moved an energy of adsorption by up to 0.01 eV (0.6%), a wider cell (where the site was the same) by 0.04 eV (2.1%), and more held layers by 0.06 eV (3.0%), where the percentages are of those energies' mean size. The clean slab has no moment in rev-vdW-DF2, but r²SCAN+rVV10 has a magnetic state that is 3 meV an atom lower, which isn't used.", "series": ["Thermal ALD on Rh(111) with N2H4, in which the metal's precursor changes", "Thermal ALD on Rh(111) from RhCp(CO)2, in which the co-reactant changes", "Thermal ALD from RhCp(CO)2 and N2H4, in which the film or its face changes"], "conditions": "RhCp(CO)2 at 10 Pa for 2 s, then N2H4 at 100 Pa for 10 s, each followed by 5 s in vacuum.", "method": {"slab": "The slab was cut from the crystal at rev-vdW-DF2's lattice (a = 3.811 Å), and is 6.6 Å thick, with its lowest 50% of atoms held.", "dft": "Plane-wave PAW DFT in our DFT code. Each adsorbed fragment and each step was calculated alone on a slab about 11 to 14 Å wide. Learned potentials proposed poses and paths, and rev-vdW-DF2 gave the structures and the adsorbates' harmonic vibrations. r²SCAN+rVV10, optB88-vdW and RPBE are single points on those. optB88-vdW is close kin to rev-vdW-DF2, so their agreement shows little. RPBE has no dispersion, and can leave a molecule unbound on those structures, which acts as a false barrier to its landing, so its kinetics means little for bulky precursors.", "network": "The steps were listed by rule: the loss of each ligand, the scissions of small fragments, chosen transfers of H and of ligands, and the ways to volatile products. A step outside that list may be faster. A metal complex or silane that any of our cycles doses is taken only in the pose in which it lands, even where a step makes it on the face. Some have a form that is lower by 0.2 to about 2 eV, so such a step can be far too slow. A larger ligand breaks down only by the one or two routes that a rough search with the learned potential PET-MAD found easiest, and takes H in one order. That choice matters: for one Ru precursor, adding other cycles' carbon fragments cut the growth 7 to 600 times, and the precursor's own deposition thousands of times.", "rates": "Harmonic transition-state theory, on the adsorbates' own modes less a saddle's lowest, with those under 50 cm⁻¹ raised to that, and ideal gases with their full entropy. There's no tunnelling, and equivalent paths count once. Diffusion and a molecule's landing in its adsorbed state are assumed to have no barrier. An atom joins or leaves a solid, with no barrier, as a bare adatom. On a flat face a lone one usually lies well above the solid, so the last ligand may leave more easily at a real step or island. A metal atom can also do so with one of the face's O, as at a kink, and in a further run with one halogen. Either can give etching, which may or may not be real. Where DFT's layers of a compound film's own elements, or of Al or Zn, gather into islands, atoms also pass straight between those and the solids, which can speed etching as well as growth, though a step's values are a lone adatom's. Other atoms first have to leave theirs.", "simulation": "Our own mean-field rate equations, with 15 sites a nm² and nothing fitted to measurements, ran from the clean face for up to 100 cycles. Residues can go on building up for thousands, so even a growth that isn't marked as still changing may later fall, or stop. By-products never return, one with a metal, Si or B but no C or H leaves no faster than its vapour pressure in that functional allows (where it isn't also a reactant, and the calculated solids and 100 Pa of O2 can make it up; RPBE's is often many powers of ten above the others', and can give false etching), and the face keeps its structure. In a cycle, residues stay on top and block the face, and a solid that their chemical potentials favour is only noted. The precursor was also run by itself, on the steps that all its cycles on this face share, and once more with its metal's carbides, nitrides, oxides and phosphides free to grow and one atomic layer of the film within reach. Any carbon of its own can also become graphite, with no barrier, in a third such run, and in no other. In those three its own O, and its N except on a nitride, are crowded as its other fragments are. No other solid has a surface of its own, so the model can miss the growth of an oxide that ends a real window. The cycles ended sooner only where they repeated exactly, or were very slow to integrate. Any others are marked as still changing if their deposit varied by over 5% plus 0.005 atoms a nm² in the last 30, unless they swing. A swing's mean can depend on the time steps. Bare foreign adatoms that are under 1e-20 a site name no solid, unless the face also holds islands of them, or bare carbon chains.", "crowding": "A fragment's binding weakens as in DFT's layers of it, or of one with the same two or more atoms other than H, and steeply beyond the densest, which a small cell can make too sharp for a large ligand. Any other, and NH3, is raised by the layer's spreading pressure times its van der Waals footprint, and if it's volatile by at most its binding. Any attraction in DFT's layers is left out, unless single atoms gather into islands. A gas with a calculated vapour pressure counts as volatile above 1e-4 Pa, a sharp switch that can itself start or stop the growth. Only this cycle's own layers lend their curves, so another cycle on this face may crowd the same fragment differently. A molecule that may lie on top of the layer takes almost no room, so one that evaporates slowly can pile up past a layer. A metal complex's saddle is raised as its reactants are, and any other by the mean of its two sides. There are no hydrogen bonds between unlike species, so NH3 and H2O are hindered too much. In 5678 of our rev-vdW-DF2 calculations of a fragment or a saddle in a layer of another, made after this rule was chosen, the mean rise was 0.52 eV, and 0.80 eV by this rule, whose mean error was 0.50 eV (77% of the rises' mean size). 40% of those layers were of O, CO, Cl or F, and 75% on pure metals. A full layer can jam, since a step's products need their whole size in it, which can give a false lack of growth. Growth can be very sensitive to those sizes: making one residue 7% smaller cut one cycle's a hundredfold, and giving fragments that differ only in H their own sizes, in place of one, moved some onsets by over 200 K, in several functionals alike. The model also assumes that H crowds only H, that bare metal atoms crowd only each other, that a co-reactant's own O, N, halogen, Si, B, Al or Zn species crowd only each other (but for O beside a halide or oxide precursor), and that all the rest crowd each other. In DFT's layers those groups do crowd each other. The assumption stands in for a real layer's defects and for reactions on top of it, so the groups' amounts can add up to more than a real face holds. One further run has a single group. Where a layer was calculated in two cells, and its lone fragment binds more strongly in the wider one than in the narrower, that gain counts as part of the crowding here, also for the fragments that take its curve, and so isn't in the printed steps."}, "checks_against_measurements": ["This model missed our pass mark against published processes (70% of each outcome right, and temperatures within 50 K, better than guessing their median and 75% in order). So did an earlier version, whose cases guided its changes. It ran at its own doses, on flat faces, and is fitted to no case, but wasn't built blind to any. Growth counted, self-limited or not, at any temperature that the paper tried, unless one foreign solid stayed favoured. The figures are rev-vdW-DF2's. Its new cases are too few for a pass. Of 6 processes that grew the metal, it grew it in 3, but all of those are just old cases with one more dose. In 6 that grew an oxide or a nitride, it grew no metal, but nothing else either. For 7 precursors, its temperatures of decomposition were a mean 219 K from the published ones (42% of the absolute temperature; +162 K with its sign), or 120 K (23%; +40 K) if their carbon can become graphite, against 85 K for guessing their median. Many of the published ones are only upper bounds, and one is disputed. On the old cases, which are no test of the changes, it grew the metal in 19 of the 24 that did (RPBE in 4, and rev-vdW-DF2 in 2 if every adsorbate crowds every other), and wrongly in 3 of the 11 that didn't. It was off by 78 K (16%; +58 K) in 18 lowest reported temperatures of growth, against 47 K for guessing, and by 267 K (50%; +255 K) in 8 of decomposition, or 126 K (24%; +37 K) with graphite, against 86 K. Temperatures outside 50 to 650 °C count as those ends, and without graphite 9 of the 15 precursors didn't decompose below 650 °C. Most of the processes that grew the metal burn the ligands of Ru, Rh or Ir, and none confirms the model's growth from a chloride, or of a silicide or an aluminide.", "Against the tabulated enthalpies of 26 whole reactions of 12 precursors (halides, carbonyls and RuO₄), for each molecule of precursor, the mean absolute error was 1.57 eV (47% of the mean size) in rev-vdW-DF2, 1.59 (47%) in r²SCAN+rVV10, 1.94 (57%) in optB88-vdW and 1.76 (52%) in RPBE. Every one was too far uphill in every method, so the methods' spread doesn't show this error. VASP repeated three of them in all but RPBE, and was a further 0.05 to 0.36 eV uphill (2% to 13% of the error). In rev-vdW-DF2, 93 differences between them of over 0.3 eV (5.1 on average) were 15% off, and 95% had the right sign. So rev-vdW-DF2 missed our pass mark (0.5 eV and 15%). For 3 that burn two precursors' ligands, the mean absolute error was 5.53 eV (8.9% of the mean size) in rev-vdW-DF2, 4.46 (7.1%) in r²SCAN+rVV10, 5.67 (9.1%) in optB88-vdW and 4.88 (7.8%) in RPBE. So rev-vdW-DF2 missed our pass mark (the same).", "Against 15 barriers of small molecules on Ru, Rh, Ir and NiAl, derived from measurements (three are those of functionals that match molecular beams, one of them RPBE), the mean absolute error was 0.41 eV (46% of the mean size) in rev-vdW-DF2, 0.50 (55%) in r²SCAN+rVV10, 0.35 (39%) in optB88-vdW and 0.16 (18%) in RPBE. On average rev-vdW-DF2 put the 7 from the gas 0.56 eV (77%) too low, the 5 splittings on the surface 0.29 eV (31%) too low and the 3 recombinations 0.28 eV (22%) too high. In rev-vdW-DF2, 29 differences between them of over 0.2 eV (0.87 on average) were 58% off, and 86% had the right sign. So rev-vdW-DF2 missed our pass mark (0.2 eV and 25%, with differences under 50% off and 85% right in sign). RPBE met it. Trends between faces are barely tested. No measured case had a halogen, a precursor or a large ligand, or was on Mo or a silicide.", "Against 9 binding energies of H, O and small molecules on Ru, Rh and Ir, derived from measurements, the mean absolute error was 0.33 eV (29% of the mean size) in rev-vdW-DF2, 0.49 (43%) in r²SCAN+rVV10, 0.33 (29%) in optB88-vdW and 0.29 (25%) in RPBE. In rev-vdW-DF2, all of them were too strong. RPBE's error is mostly that of NH₃ and two alkanes, which it binds too weakly or not at all. In rev-vdW-DF2, 7 differences between them of over 0.2 eV (0.61 on average) were 25% off, and 100% had the right sign. So rev-vdW-DF2 missed our pass mark (0.2 eV and 25%, with differences under 50% off and 85% right in sign). Trends between faces are barely tested. No measured case had a halogen, a precursor or a large ligand, or was on Mo or a compound."], "this_network": {"fragments": 78, "steps": {"with a saddle": 116, "with an estimated top": 2}, "layers": 18}, "how_steps_are_given": "Each functional's list is the reaction energy and the barrier (electronic, in eV), and log10 of the rate constant per second at 200, 300 and 400 °C. All are for the bare face, and count from reactants that lie apart, so crowding changes them. A rate is the constant times each reactant's coverage, and a landing's is for one site at its dose's pressure. The bonds and the prefactor are rev-vdW-DF2's, and the prefactor goes with the electronic barrier at 300 °C. The lists of fastest steps rank only scissions, chosen transfers and desorption, and not additions or most other reverse steps, which may be faster.", "cycle": {"simulation": "rev-vdW-DF2's at 400 °C", "outcome": "self-limited growth, with solid C favoured", "its mean cycle's balance for each Rh atom, to two figures, without traces but with side reactions, which an endless supply of gas can make huge": "RhCp(CO)2(g) + 1200 N2H4(g) → Rh(s) + 0.086 CpH(g) + 280 NHNH(g) + 4.6 HCN(g) + 2 CO(g) + 2100 H2(g) + 890 N2(g) + 0.34 NH3(g)", "route": "One closed route along that cycle's net flows, for one unit of Rh. Others run beside it, so its net reaction needn't be the balance.", "net": {"reaction": "RhCp(CO)2(g) + 5/2 N2H4(g) → Rh(s) + 5 HCN(g) + 2 CO(g) + 5 H2(g)", "electronic energy, and free energy at 200, 300 and 400 °C with each gas at 1 bar, in eV": {"rev-vdW-DF2": [6.66, -0.56, -1.75, -2.95], "r²SCAN+rVV10": [7.5, 0.28, -0.91, -2.11], "optB88-vdW": [6.07, -1.15, -2.34, -3.55], "RPBE": [5.82, -1.4, -2.59, -3.79]}, "agreement": "The functionals agree on the sign at 300 °C, where they differ by up to 1.68 eV, or 89% of its mean size.", "by_other_methods": {"about": "Enthalpy at 298 K, partly from measurement. The gases and the solid's free atoms are in each method, in Gaussians, with rev-vdW-DF2's vibrations. The atoms condense by their elements' measured enthalpies of sublimation (CRC Handbook, 2000), and a compound forms from its elements in rev-vdW-DF2. It has no spin–orbit coupling, whose lowering of a heavy atom would put deposition further downhill. No rate or simulation uses it. Against the tabulated enthalpies of 12 reductions of gaseous halides and oxides by H₂, the mean absolute error was 0.46 eV (20% of the mean size) in ωB97M-V, 0.55 (23%) in ωB97M(2) and 0.35 (15%) in CCSD(T). So ωB97M-V missed our pass mark (0.5 eV and 15%). On the 26 reactions by which the slabs' methods were checked, the mean absolute error was 0.72 eV (21% of the mean size) in ωB97M-V, 0.85 (25%) in ωB97M(2) and 0.32 (9.4%) in CCSD(T). On the 3 that burn ligands, the mean absolute error was 1.68 eV (2.7% of the mean size) in ωB97M-V, 1.68 (2.7%) in ωB97M(2) and 0.32 (2.1%) in CCSD(T) (on the 1 that gave a value). No scored case had Rh or Ir.", "enthalpy_at_25_°C_eV": {"CCSD(T)": 3.6, "ωB97M-V": 3.93, "ωB97M(2)": 4.16}}}, "doses": [{"dose": "RhCp(CO)2", "sum": "RhCp(CO)2(g) → Rh(s) + CCHCHCHC* + 2 CO(g) + H2(g)", "steps": [{"step": "RhCp(CO)2(g) → RhCp(CO)2*", "rev-vdW-DF2": [-3.17, 0.0, 3.7, 3.7, 3.7], "r²SCAN+rVV10": [-3.64, 0.0, 3.7, 3.7, 3.7], "optB88-vdW": [-3.18, 0.0, 3.7, 3.7, 3.7], "RPBE": [-1.42, 0.0, 3.7, 3.7, 3.7]}, {"step": "RhCp(CO)2* → RhCp(CO)* + CO*", "rev-vdW-DF2": [-0.6, 0.05, 12.2, 12.3, 12.4], "r²SCAN+rVV10": [-0.75, 0.04, 12.3, 12.4, 12.5], "optB88-vdW": [-0.46, 0.05, 12.2, 12.3, 12.4], "RPBE": [-0.03, 0.03, 12.4, 12.5, 12.5], "bonds_at_the_saddle": "Rh–C 2.53 Å", "log10_prefactor": 12.8}, {"step": "RhCp(CO)* → Rh(Cp)* + CO*", "rev-vdW-DF2": [0.0, 0.23, 10.4, 11.0, 11.4], "r²SCAN+rVV10": [0.11, 0.31, 9.5, 10.3, 10.8], "optB88-vdW": [-0.04, 0.14, 11.4, 11.8, 12.1], "RPBE": [-0.66, 0.0, 13.0, 13.1, 13.1], "bonds_at_the_saddle": "Rh–C 2.68 Å", "log10_prefactor": 13.0}, {"step": "Rh(Cp)* → Rh* + (Cp)*", "note": "Its top is the highest of several saddles.", "rev-vdW-DF2": [0.07, 0.71, 4.7, 5.9, 6.7], "r²SCAN+rVV10": [0.01, 0.66, 5.2, 6.3, 7.1], "optB88-vdW": [0.13, 0.76, 4.1, 5.4, 6.3], "RPBE": [0.69, 1.3, -1.6, 0.7, 2.3], "bonds_at_the_saddle": "Rh–C 2.08 Å", "log10_prefactor": 12.1}, {"step": "(Cp)* → cyclo[CCHCHCHCH]* + H*", "rev-vdW-DF2": [0.69, 1.13, 2.8, 4.7, 6.0], "r²SCAN+rVV10": [0.66, 1.16, 2.6, 4.5, 5.9], "optB88-vdW": [0.74, 1.19, 2.3, 4.2, 5.6], "RPBE": [0.74, 1.19, 2.3, 4.2, 5.6], "bonds_at_the_saddle": "C–H 1.71 Å", "log10_prefactor": 14.7}, {"step": "cyclo[CCHCHCHCH]* → CHCHCHCHC*", "rev-vdW-DF2": [-0.57, 0.85, 4.3, 5.8, 6.9], "r²SCAN+rVV10": [-0.67, 0.87, 4.1, 5.6, 6.7], "optB88-vdW": [-0.51, 0.9, 3.8, 5.4, 6.5], "RPBE": [-0.5, 0.89, 3.9, 5.4, 6.6], "bonds_at_the_saddle": "C–C 1.98 Å", "log10_prefactor": 13.3}, {"step": "CHCHCHCHC* → CCHCHCHC* + H*", "rev-vdW-DF2": [-0.23, 0.39, 10.6, 11.1, 11.6], "r²SCAN+rVV10": [-0.3, 0.35, 11.0, 11.5, 11.9], "optB88-vdW": [-0.21, 0.42, 10.2, 10.8, 11.3], "RPBE": [-0.27, 0.37, 10.8, 11.3, 11.7], "bonds_at_the_saddle": "C–H 1.50 Å", "log10_prefactor": 14.5}, {"step": "CO* → CO(g)", "times": "2", "rev-vdW-DF2": [2.1, 2.1, -5.7, -1.9, 0.7], "r²SCAN+rVV10": [2.3, 2.3, -7.8, -3.7, -0.8], "optB88-vdW": [2.0, 2.0, -4.6, -1.0, 1.5], "RPBE": [1.58, 1.58, -0.2, 2.7, 4.6], "log10_prefactor": 16.6}, {"step": "2 H* → H2*, with no saddle by assumption", "note": "Many starts of H2* fell apart as they relaxed on the learned potential PET-MAD, so the simulation lets it split and rejoin with no saddle, beside any path that has one. DFT didn't test that.", "reaction_energy_eV": {"rev-vdW-DF2": 0.57, "r²SCAN+rVV10": 0.62, "optB88-vdW": 0.53, "RPBE": 0.53}}, {"step": "H2* → H2(g)", "rev-vdW-DF2": [0.47, 0.47, 9.4, 10.2, 10.7], "r²SCAN+rVV10": [0.65, 0.65, 7.4, 8.6, 9.3], "optB88-vdW": [0.39, 0.39, 10.3, 10.9, 11.3], "RPBE": [0.22, 0.22, 12.0, 12.3, 12.6], "log10_prefactor": 14.3}, {"step": "Rh* → Rh(s)", "reaction_energy_eV": {"rev-vdW-DF2": -1.55, "r²SCAN+rVV10": -1.62, "optB88-vdW": -1.47, "RPBE": -1.36}}]}, {"dose": "N2H4", "sum": "CCHCHCHC* + 5/2 N2H4(g) → 5 HCN(g) + 4 H2(g)", "steps": [{"step": "CCHCHCHC* → CHCHCHC* + C*", "rev-vdW-DF2": [0.58, 1.68, -4.7, -1.6, 0.5], "r²SCAN+rVV10": [0.44, 1.68, -4.7, -1.7, 0.5], "optB88-vdW": [0.71, 1.69, -4.8, -1.8, 0.4], "RPBE": [0.76, 1.72, -5.2, -2.0, 0.2], "bonds_at_the_saddle": "C–C 2.31 Å", "log10_prefactor": 13.1}, {"step": "CHCHCHC* → CCHCHC* + H*", "rev-vdW-DF2": [-0.25, 0.33, 10.8, 11.2, 11.5], "r²SCAN+rVV10": [-0.31, 0.3, 11.0, 11.4, 11.7], "optB88-vdW": [-0.21, 0.38, 10.2, 10.7, 11.1], "RPBE": [-0.23, 0.36, 10.4, 10.9, 11.3], "bonds_at_the_saddle": "C–H 1.57 Å", "log10_prefactor": 14.1}, {"step": "CCHCHC* → CHCHC* + C*", "rev-vdW-DF2": [0.54, 1.53, -2.7, 0.0, 2.0], "r²SCAN+rVV10": [0.39, 1.54, -2.8, 0.0, 1.9], "optB88-vdW": [0.56, 1.56, -3.1, -0.3, 1.7], "RPBE": [0.59, 1.58, -3.3, -0.4, 1.6], "bonds_at_the_saddle": "C–C 2.08 Å", "log10_prefactor": 13.5}, {"step": "N2H4(g) → N2H4*", "times": "5/2", "rev-vdW-DF2": [-1.56, 0.0, 5.2, 5.1, 5.1], "r²SCAN+rVV10": [-1.76, 0.0, 5.2, 5.1, 5.1], "optB88-vdW": [-1.52, 0.0, 5.2, 5.1, 5.1], "RPBE": [-0.6, 0.0, 5.2, 5.1, 5.1]}, {"step": "CHCHC* → CHC* + CH*", "rev-vdW-DF2": [-0.07, 1.14, 2.0, 4.1, 5.5], "r²SCAN+rVV10": [-0.16, 1.19, 1.5, 3.6, 5.1], "optB88-vdW": [0.0, 1.17, 1.7, 3.8, 5.2], "RPBE": [-0.01, 1.18, 1.6, 3.7, 5.2], "bonds_at_the_saddle": "C–C 2.00 Å", "log10_prefactor": 14.1}, {"step": "N2H4* → 2 NH2*", "times": "5/2", "rev-vdW-DF2": [-1.3, 0.39, 9.8, 10.4, 10.8], "r²SCAN+rVV10": [-1.44, 0.49, 8.8, 9.5, 10.1], "optB88-vdW": [-1.33, 0.33, 10.4, 10.9, 11.2], "RPBE": [-1.26, 0.33, 10.4, 10.9, 11.2], "bonds_at_the_saddle": "N–N 2.05 Å", "log10_prefactor": 13.8}, {"step": "CHC* → CH* + C*", "rev-vdW-DF2": [-0.45, 0.87, 3.6, 5.2, 6.3], "r²SCAN+rVV10": [-0.57, 0.85, 3.9, 5.4, 6.5], "optB88-vdW": [-0.45, 0.86, 3.7, 5.2, 6.3], "RPBE": [-0.42, 0.87, 3.6, 5.1, 6.3], "bonds_at_the_saddle": "C–C 2.29 Å", "log10_prefactor": 12.8}, {"step": "NH2* → NH* + H*", "times": "5", "rev-vdW-DF2": [-0.28, 0.91, 5.2, 6.6, 7.6], "r²SCAN+rVV10": [-0.34, 0.91, 5.1, 6.5, 7.6], "optB88-vdW": [-0.22, 0.98, 4.4, 6.0, 7.1], "RPBE": [-0.19, 1.01, 4.0, 5.7, 6.8], "bonds_at_the_saddle": "N–H 1.41 Å", "log10_prefactor": 14.6}, {"step": "CH* → C* + H*", "times": "2", "rev-vdW-DF2": [0.28, 1.03, 3.5, 5.2, 6.4], "r²SCAN+rVV10": [0.17, 0.98, 3.9, 5.6, 6.8], "optB88-vdW": [0.35, 1.09, 2.8, 4.6, 5.9], "RPBE": [0.37, 1.1, 2.7, 4.5, 5.9], "bonds_at_the_saddle": "C–H 1.61 Å", "log10_prefactor": 14.2}, {"step": "NH* → H* + N*", "times": "5", "rev-vdW-DF2": [0.08, 1.17, 2.4, 4.3, 5.7], "r²SCAN+rVV10": [-0.01, 1.18, 2.2, 4.2, 5.6], "optB88-vdW": [0.15, 1.23, 1.8, 3.8, 5.3], "RPBE": [0.13, 1.2, 2.0, 4.0, 5.4], "bonds_at_the_saddle": "N–H 1.46 Å", "log10_prefactor": 14.6}, {"step": "C* + N* → CN*", "times": "5", "rev-vdW-DF2": [0.47, 1.88, -6.2, -2.8, -0.4], "r²SCAN+rVV10": [0.58, 2.05, -8.1, -4.3, -1.6], "optB88-vdW": [0.36, 1.87, -6.2, -2.8, -0.3], "RPBE": [0.3, 1.81, -5.5, -2.2, 0.2], "bonds_at_the_saddle": "C–N 1.84 Å", "log10_prefactor": 13.7}, {"step": "CN* + H* → HCN*", "times": "5", "rev-vdW-DF2": [-0.02, 0.82, 4.6, 6.1, 7.2], "r²SCAN+rVV10": [0.11, 0.87, 4.0, 5.6, 6.8], "optB88-vdW": [-0.05, 0.84, 4.4, 5.9, 7.0], "RPBE": [-0.04, 0.81, 4.6, 6.1, 7.2], "bonds_at_the_saddle": "C–H 1.44 Å", "log10_prefactor": 13.3}, {"step": "HCN* → HCN(g)", "times": "5", "rev-vdW-DF2": [1.53, 1.53, 0.9, 3.6, 5.5], "r²SCAN+rVV10": [1.79, 1.79, -1.9, 1.4, 3.6], "optB88-vdW": [1.42, 1.42, 2.1, 4.7, 6.4], "RPBE": [0.79, 0.79, 8.8, 10.2, 11.1], "log10_prefactor": 17.1}, {"step": "2 H* → H2*", "times": "4", "rev-vdW-DF2": [0.57, 0.59, 7.6, 8.9, 9.8], "r²SCAN+rVV10": [0.62, 0.63, 7.1, 8.5, 9.4], "optB88-vdW": [0.53, 0.57, 8.1, 9.3, 10.1], "RPBE": [0.53, 0.55, 8.1, 9.3, 10.1], "bonds_at_the_saddle": "H–H 1.17 Å", "log10_prefactor": 14.1}, {"step": "H2* → H2(g)", "times": "4", "values": "as above"}]}]}, "competing_reactions": {"fastest_steps_of_each_reactant_and_ligand": {"RhCp(CO)2*": [{"step": "RhCp(CO)2* → RhCp(CO)* + CO*", "values": "as above"}, {"step": "RhCp(CO)2* → Rh(cyclo[CCHCHCHCH])(CO)2* + H*", "rev-vdW-DF2": [-0.88, 0.53, 8.7, 9.4, 9.8], "r²SCAN+rVV10": [-1.12, 0.44, 9.7, 10.2, 10.5], "optB88-vdW": [-0.66, 0.75, 6.4, 7.4, 8.2], "RPBE": [-0.12, 1.17, 2.0, 3.8, 5.1], "bonds_at_the_saddle": "C–H 1.58 Å", "log10_prefactor": 14.0}, {"step": "RhCp(CO)2* → Rh(CO)2* + (Cp)*", "note": "Its top is the highest of several saddles.", "rev-vdW-DF2": [-0.84, 0.44, 8.4, 9.1, 9.6], "r²SCAN+rVV10": [-1.05, 0.42, 8.6, 9.3, 9.8], "optB88-vdW": [-0.68, 0.44, 8.4, 9.2, 9.7], "RPBE": [-0.24, 0.63, 6.4, 7.5, 8.2], "bonds_at_the_saddle": "Rh–C 2.20 Å", "log10_prefactor": 13.0}, {"step": "RhCp(CO)2* → RhCp(CO)2(g)", "rev-vdW-DF2": [3.17, 3.17, -15.2, -9.4, -5.4], "r²SCAN+rVV10": [3.64, 3.64, -20.1, -13.5, -8.9], "optB88-vdW": [3.18, 3.18, -15.2, -9.4, -5.4], "RPBE": [1.42, 1.42, 3.6, 6.1, 7.8], "log10_prefactor": 18.5}], "N2H4*": [{"step": "N2H4* → 2 NH2*", "values": "as above"}, {"step": "N2H4* → NH2NH* + H*", "rev-vdW-DF2": [-0.4, 0.83, 5.9, 7.1, 8.0], "r²SCAN+rVV10": [-0.5, 0.88, 5.4, 6.7, 7.6], "optB88-vdW": [-0.35, 0.86, 5.7, 6.9, 7.8], "RPBE": [-0.28, 0.88, 5.5, 6.7, 7.6], "bonds_at_the_saddle": "N–H 1.57 Å", "log10_prefactor": 14.4}, {"step": "N2H4* → N2H4(g)", "rev-vdW-DF2": [1.56, 1.56, 1.1, 3.8, 5.7], "r²SCAN+rVV10": [1.76, 1.76, -1.0, 2.1, 4.2], "optB88-vdW": [1.52, 1.52, 1.6, 4.2, 6.0], "RPBE": [0.6, 0.6, 11.4, 12.3, 12.9], "log10_prefactor": 17.6}], "(Cp)*": [{"step": "(Cp)* → cyclo[CCHCHCHCH]* + H*", "values": "as above"}, {"step": "(Cp)* → CHCHCHCHCH*", "rev-vdW-DF2": [0.36, 1.14, 1.6, 3.6, 5.0], "r²SCAN+rVV10": [0.31, 1.17, 1.3, 3.3, 4.8], "optB88-vdW": [0.44, 1.2, 0.9, 3.0, 4.5], "RPBE": [0.47, 1.23, 0.6, 2.8, 4.3], "bonds_at_the_saddle": "C–C 1.99 Å", "log10_prefactor": 13.6}], "CO*": [{"step": "CO* → CO(g)", "values": "as above"}, {"step": "CO* → C* + O*", "rev-vdW-DF2": [0.96, 2.8, -16.9, -11.8, -8.2], "r²SCAN+rVV10": [0.79, 2.83, -17.2, -12.1, -8.4], "optB88-vdW": [1.0, 2.84, -17.4, -12.2, -8.5], "RPBE": [1.24, 3.04, -19.5, -13.9, -10.0], "bonds_at_the_saddle": "C–O 1.86 Å", "log10_prefactor": 12.8}]}, "the_precursor_alone": {"about": "One dose and purge of the precursor on the clean face at 400 °C, in rev-vdW-DF2's simulation.", "gases_given_off_less_taken_up_per_nm2": {"CO(g)": 8.8, "RhCp(CO)2(g)": -4.4, "H2(g)": 3.8, "CpH(g)": 0.42, "C2H2(g)": 0.018}, "left_on_each_nm2": {"CCHCHCHC*": 3.7, "CCHCHC*": 0.29}, "one_of_its_routes": "RhCp(CO)2(g) → Rh(s) + CCHCHCHC* + 2 CO(g) + H2(g)", "steps": [{"step": "RhCp(CO)2(g) → RhCp(CO)2*", "values": "as above"}, {"step": "RhCp(CO)2* → RhCp(CO)* + CO*", "values": "as above"}, {"step": "RhCp(CO)* → Rh(Cp)* + CO*", "values": "as above"}, {"step": "Rh(Cp)* → Rh* + (Cp)*", "values": "as above"}, {"step": "(Cp)* → cyclo[CCHCHCHCH]* + H*", "values": "as above"}, {"step": "cyclo[CCHCHCHCH]* → CHCHCHCHC*", "values": "as above"}, {"step": "CHCHCHCHC* → CCHCHCHC* + H*", "values": "as above"}, {"step": "CO* → CO(g)", "times": "2", "values": "as above"}, {"step": "2 H* → H2*, with no saddle by assumption", "values": "as above"}, {"step": "H2* → H2(g)", "values": "as above"}, {"step": "Rh* → Rh(s)", "values": "as above"}]}, "by_thermodynamics": {"about": "Each reactant's most favourable overall reaction by itself or with the film, whatever its rate, among the calculated solids and this network's gases, by rev-vdW-DF2's free energy at 300 °C.", "RhCp(CO)2": {"reaction": "RhCp(CO)2(g) → Rh(s) + 19/4 C(s) + CO2(g) + 5/4 CH4(g)", "electronic energy, and free energy at 200, 300 and 400 °C with each gas at 1 bar, in eV": {"rev-vdW-DF2": [-3.49, -3.92, -4.01, -4.08], "r²SCAN+rVV10": [-3.61, -4.04, -4.12, -4.2], "optB88-vdW": [-3.52, -3.95, -4.04, -4.11], "RPBE": [-2.49, -2.91, -3.0, -3.07]}, "agreement": "The functionals agree on the sign at 300 °C, where they differ by up to 1.12 eV, or 30% of its mean size."}, "N2H4": {"reaction": "N2H4(g) → 2 H2(g) + N2(g)", "electronic energy, and free energy at 200, 300 and 400 °C with each gas at 1 bar, in eV": {"rev-vdW-DF2": [-0.21, -1.88, -2.13, -2.38], "r²SCAN+rVV10": [-0.06, -1.73, -1.98, -2.23], "optB88-vdW": [-0.34, -2.0, -2.25, -2.51], "RPBE": [-0.4, -2.07, -2.32, -2.57]}, "agreement": "The functionals agree on the sign at 300 °C, where they differ by up to 0.34 eV, or 16% of its mean size."}}, "decomposition_in_the_gas": {"method": "Single points in Gaussian bases in our DFT code, on PBE0-D3(BJ) structures, for the single steps that a search with the learned potential OrbMol-v2 found likeliest. Saddles have transition-state theory's rates, and bonds that break without one a ceiling, from rejoining at every collision. The rates are for 10 Pa of the vapour in 100 Pa of N2, and are forward ones alone, so less is lost where the products rejoin. Surfaces, chains and routes of several steps aren't counted, and can be far faster. Against 5 measured rates of silanes' and aluminium alkyls' eliminations at high pressure, the rates were off by a mean factor of 18.1 in ωB97M-V, 19.8 in PBE0-D3(BJ) and 86.0 in r²SCAN-D4. As free-energy barriers, in ωB97M-V, 8 differences between them of over 0.2 eV (0.68 on average) were 29% off, and 100% had the right sign. So ωB97M-V missed our pass mark (tenfold, with differences under 50% off and 85% right in sign). No transition metal's rate was checked, nor the slowing at low pressure. These rates aren't in the simulation.", "RhCp(CO)2": {"fastest_at_400_°C": "RhCp(CO)2 → RhCp(CO) + CO", "log10 of a ceiling on the calculated channels' forward rate per second at 200, 300 and 400 °C": {"ωB97M-V": [-5.1, -1.1, 1.8], "PBE0-D3(BJ)": [-8.3, -3.7, -0.5], "r²SCAN-D4": [-9.8, -5.0, -1.6], "ωB97M(2)": [-7.9, -3.4, -0.2], "CCSD(T)": [-7.0, -2.6, 0.5]}}, "N2H4": {"fastest_at_400_°C": "N2H4 → 2 NH2", "doubts": ["The total lacks N2H4 → NHNH + H2, which has no rate but may be faster."], "log10 of a ceiling on the calculated channels' forward rate per second at 200, 300 and 400 °C": {"ωB97M-V": [-16.7, -11.6, -8.0], "PBE0-D3(BJ)": [-16.1, -11.1, -7.6], "r²SCAN-D4": [-13.5, -9.0, -5.9], "ωB97M(2)": [-16.8, -11.7, -8.1], "CCSD(T)": [-15.6, -10.7, -7.3]}}}}, "simulated_growth": {"about": "Simulated every 25 °C. Growth is the metal's atoms a nm² in the last cycle, and counts from 0.15. It's unlimited, as in chemical vapour deposition, if it's over 30 or if a dose of the precursor by itself still deposits over a quarter as much after 200 to 1,900 s of it, on the shared steps, which lack any traps or routes that this cycle's add. That deposit may then still be changing, by tenfold or more. What one reactant deposits otherwise is named at about that share, and etching is a net loss of the metal. Such rates assume an endless supply of gas. Self-limited growth needn't be saturated, since the cycle may clear the residues that stop a reactant by itself. A window is where growth is self-limited, the metal's share of the deposit is within 9 at.% of the film's, the precursor doesn't go on depositing with its residues, and no foreign solid is named. One is named only if it's favoured at the end of every dose (in unlimited growth, of the precursor's), among the elements and the incomplete set of compounds, nearly all binary, that were calculated. The face also has to hold over one atom a nm² of each of its foreign elements, even if only in whole ligands, so a solid may be favoured within a window too. Of several, the one that gains most for each of its atoms is named, though another may be more stable. Where the cycles swing, and no solid passes that test in all of them, one that passes it in over half of them is named. Wherever growth passed those tests as self-limited, up to five cycles were also run with the precursor's dose 100 times as long, and likewise with that of any co-reactant with Al or Zn. The precursor's part of a deposit is its metal, and that co-reactant's is all the rest. Unless that part was then under 4.5 atoms a nm², or under 7.5 times the usual growth, whole runs followed with the dose 10 and 100 times as long, and one that swings gives its mean. A rise from one length to the next is steep if each usual dose's length adds over 0.15 atoms a nm², and over a quarter of the usual growth. Growth doesn't count as self-limited where that part passes 45 atoms a nm² (80 for the precursor on a metal, with a co-reactant of Si or B, or with one of Al or Zn where the precursor alone deposits under 0.15) with or after a steep rise, even if it then levels off. Where the hundredfold dose gave under 45, but over 13.5 and over 22.5 times the usual growth, a dose 1,000 times as long was run too, which counts only if its own rise is steep. All those runs start from the clean face, which a longer dose can poison sooner, so a rise can be missed. The amounts are given up to 400 °C, and not for the further runs. All four functionals put every checked deposition from a halide, a carbonyl or RuO4 too far uphill, by about half of its enthalpy's mean size, so a lack of growth, or etching, may be false even where they agree.", "doubt": "The precursor's carbon has no sink in the model's main runs, so any that stays shuts the face, and limits the growth by assumption. A lack of deposition by the precursor alone, or a window's upper end, is therefore no sign that it's stable. In the other limit, if its carbon can also become graphite with no barrier, which may be too easy, the precursor alone first goes on depositing at 400 °C in rev-vdW-DF2. Only bare C atoms and chains become graphite, so any other fragments can jam the face, and delay that by over 100 K. At 400 °C in r²SCAN+rVV10, where no growth is given, Rh starts to deposit within 200 more cycles, though perhaps not as the pure film. A functional was run so long at one temperature at most, so growth may start late at others too. At 400 °C in rev-vdW-DF2; 400 °C in optB88-vdW the cycles don't settle, but swing, and their mean is given. Such swings need the model's uniform layer, and may not be real.", "rev-vdW-DF2": {"outcomes": {"50 to 375 °C": "no growth of Rh, with solid C favoured", "400 °C": "self-limited growth, with solid C favoured", "425 to 650 °C": "self-limited growth"}, "°C": [100, 150, 200, 250, 300, 350, 400], "Rh in a cycle": [0.065, 0, 0, 0, 0, 0, 1.7], "Rh from the precursor alone, with no sink for its carbon": [0.02, 0, 0, 0, 0, 0, 0], "Rh from the precursor alone, if its residues can form solids, and its carbon graphite, with no barrier": [0.02, 0, 0, 0, 0, 0.008, 0.45], "still_changing_in_the_last_cycle": "125 °C", "earlier_cycles_that_did_grow_where_the_last_doesn't,_if_ten_or_more": {"125 °C": 66, "150 °C": 14}, "where_the_layer_swings_from_cycle_to_cycle_so_that_the_last_ones'_mean_is_given": "400 °C", "C left in broken ligands by its first dose": [4.9, 9.7, 20, 20, 20, 20, 20], "at_375_°C_where_the_cycles_give_no_growth": {"left_on_each_nm2": {"N*": 5.4, "CCHCHC*": 4.3, "CCHCHCHC*": 0.1}, "most_limiting_step": "C* + N* → CN*, in the dose and purge of N2H4. Its barrier on the bare face is 1.88 eV. Made ten times faster both ways, it raises the growth a few cycles later from 0.043 to 0.12, the most of 41 tried that pile up no residue. Over the last 20 of 200 more cycles the mean growth is 0.6 with that haste, and 0.043 without."}}, "r²SCAN+rVV10": {"outcomes": {"50 to 400 °C": "no growth of Rh, with solid C favoured", "425 to 650 °C": "self-limited growth"}, "°C": [100, 150, 200, 250, 300, 350, 400], "Rh in a cycle": [0.0099, 0.013, 0, 0, 0, 0, 0.053], "Rh from the precursor alone, with no sink for its carbon": [0, 0.028, 0, 0, 0, 0, 0], "Rh from the precursor alone, if its residues can form solids, and its carbon graphite, with no barrier": [0, 0.028, 0, 0, 0, 0, 0.37], "still_changing_in_the_last_cycle": "125 and 175 °C", "C left in broken ligands by its first dose": [4.1, 7.7, 10, 20, 20, 20, 20], "at_400_°C_where_the_cycles_give_no_growth": {"left_on_each_nm2": {"N*": 5.9, "CCHCHC*": 4.3, "CCHCHCHC*": 0.079}, "Rh in a cycle, as the mean of the last 20 of 200 more": 0.37, "most_limiting_step": "C* + N* → CN*, in the dose and purge of N2H4. Its barrier on the bare face is 2.05 eV. Made ten times faster both ways, it raises the growth a few cycles later from 0.053 to 0.31, the most of 40 tried that pile up no residue. Over the last 20 of 200 more cycles the mean growth is 1.9 with that haste, and 0.37 without."}}, "optB88-vdW": {"outcomes": {"50 to 375 °C": "no growth of Rh, with solid C favoured", "400 °C": "self-limited growth, with solid C favoured", "425 to 650 °C": "self-limited growth"}, "°C": [100, 150, 200, 250, 300, 350, 400], "Rh in a cycle": [0, 0, 0, 0, 0, 0.0073, 1.2], "Rh from the precursor alone, with no sink for its carbon": [0.024, 0, 0, 0, 0, 0, 0], "Rh from the precursor alone, if its residues can form solids, and its carbon graphite, with no barrier": [0.024, 0, 0, 0, 0, 0.0084, 0.31], "still_changing_in_the_last_cycle": "75 °C", "earlier_cycles_that_did_grow_where_the_last_doesn't,_if_ten_or_more": {"100 °C": 25, "125 °C": 10}, "where_the_layer_swings_from_cycle_to_cycle_so_that_the_last_ones'_mean_is_given": "400 °C", "C left in broken ligands by its first dose": [1.4, 14, 20, 20, 20, 20, 20], "at_375_°C_where_the_cycles_give_no_growth": {"left_on_each_nm2": {"N*": 5.5, "CCHCHC*": 4.2, "CCHCHCHC*": 0.14}, "most_limiting_step": "C* + N* → CN*, in the dose and purge of N2H4. Its barrier on the bare face is 1.87 eV. Made ten times faster both ways, it raises the growth a few cycles later from 0.037 to 0.092, the most of 44 tried that pile up no residue. Over the last 20 of 200 more cycles the mean growth is 0.1 with that haste, and 0.037 without."}}, "RPBE": {"outcomes": {"50 °C": "no growth of Rh", "75 to 300 °C": "no growth of Rh, with solid C favoured", "325 to 350 °C": "self-limited growth, with solid C favoured", "375 to 650 °C": "self-limited growth"}, "°C": [100, 150, 200, 250, 300, 350, 400], "Rh in a cycle": [0, 0, 0, 0, 0.1, 1.8, 3.0], "Rh from the precursor alone, with no sink for its carbon": [0.016, 0.0086, 0, 0, 0, 0, 0], "Rh from the precursor alone, if its residues can form solids, and its carbon graphite, with no barrier": [0.016, 0.0086, 0, 0, 0.029, 0.75, 3.8], "C left in broken ligands by its first dose": [1.0, 8.2, 11, 13, 13, 13, 13], "at_300_°C_where_the_cycles_give_no_growth": {"left_on_each_nm2": {"N*": 5.5, "CCHCHC*": 1.9, "CCHCHCHC*": 1.3, "CN*": 0.084}, "most_limiting_step": "CCHCHCHC* → CHCHCHC* + C*, in the dose and purge of N2H4. Its barrier on the bare face is 1.72 eV. Made ten times faster both ways, it raises the growth a few cycles later from 0.1 to 0.27, the most of 31 tried that pile up no residue. Over the last 20 of 200 more cycles the mean growth is 0.22 with that haste, and 0.1 without."}}, "rev-vdW-DF2, if every adsorbate crowds every other": {"50 to 450 °C": "no growth of Rh, with solid C favoured", "475 to 500 °C": "self-limited growth, with solid C favoured", "525 to 650 °C": "self-limited growth"}}, "one_simulated_cycle": {"about": "The mean of the last 39 of the 100 cycles, which swing, of rev-vdW-DF2's simulation at 400 °C, on each nm². Only the largest amounts are given.", "doses": [{"dose": "RhCp(CO)2", "gases_given_off_less_taken_up": {"CO(g)": 3.3, "RhCp(CO)2(g)": -1.7, "H2(g)": 1.4, "HCN(g)": 0.29, "CpH(g)": 0.14, "N2(g)": 0.091}, "left_after_its_purge": {"N*": 4.3, "CCHCHC*": 2.5, "CCHCHCHC*": 1.7}}, {"dose": "N2H4", "gases_given_off_less_taken_up": {"H2(g)": 3400, "N2H4(g)": -1900, "N2(g)": 1500, "NHNH(g)": 460, "HCN(g)": 7.3, "NH3(g)": 0.56}, "left_after_its_purge": {"N*": 4.7, "CCHCHC*": 2.2, "CCHCHCHC*": 0.51, "CN*": 0.072}}]}, "simulated_window_up_to_400_°C": {"rev-vdW-DF2": "none", "r²SCAN+rVV10": "none", "optB88-vdW": "none", "RPBE": "375 to 400 °C", "agreement": "The functionals disagree on whether there is one.", "rev-vdW-DF2, if every adsorbate crowds every other": "none", "what the precursor's own deposition leaves of each window if its carbon can also become graphite with no barrier": {"RPBE": "none"}, "self-limited growth, without the window's other conditions": {"rev-vdW-DF2": "400 °C", "r²SCAN+rVV10": "none", "optB88-vdW": "400 °C", "RPBE": "325 to 400 °C"}}}